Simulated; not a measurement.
{"formula": "Sr4RhPd", "space_group": "C2/c", "property": "plasma frequency and Fermi velocity", "method": {"name": "r²SCAN", "program": "The DFT code and BoltzTraP2 26.3.1", "known_error": "In our tests on 28 metals, its plasma frequencies missed the measured ones by 13% in the median and were mostly too high, most of all in the magnets Fe and FeSn, at 1.7 and 2.6 times the measured."}, "notes": ["BoltzTraP2 interpolated the bands from 446 irreducible k-points. The sums over the Fermi surface are at 300 K, without spin–orbit coupling. The plasma frequency is Drude's, unscreened. All electrons are taken to have one mean free path λ, which isn't calculated. Correlations that make electrons heavier are left out."], "structure": {"cell": {"a": 9.779, "b": 14.354, "c": 6.901, "beta": 124.72}, "sites": [["Sr", "8f", 0.127, 0.1752, 0.097], ["Sr", "8f", 0.2042, 0.4417, 0.2633], ["Rh", "4e", 0, 0.0017, 0.25], ["Pd", "4e", 0, 0.6366, 0.25]], "relaxed_in": "r²SCAN", "starting_structure": "a calculated one from the Open Quantum Materials Database"}, "values": {"plasma_frequency_eV": 2.32, "rms_fermi_velocity_1e5_m_per_s": 4.03, "resistivity_times_mean_free_path_1e-16_ohm_m2": 38.7, "lowest_plasma_frequency_eV": 1.78, "highest_plasma_frequency_eV": 3.06, "resistivity_times_mean_free_path_along_best_axis_1e-16_ohm_m2": 23.6, "resistivity_times_mean_free_path_along_worst_axis_1e-16_ohm_m2": 63.5}, "ground_state": {"method": "r²SCAN", "program": "dft", "energy_above_hull_meV_per_atom": 13, "magnetic_order": "none"}, "notes_on_the_results": {"notes": ["The plasma frequency is 3.06 eV at 10° from c, 1.90 at 10° from the normal to the bc plane and 1.78 along b, with a root mean square of 2.32. On their own k-mesh, these sums have 0.42 states per eV and atom at the Fermi level.", "The resistivity times λ is 23.6 × 10⁻¹⁶ Ω m² at 11° from c, 51.6 at 11° from the normal to the bc plane and 63.5 along b, with a harmonic mean of 38.7."]}, "run_times": {"this_property": ["r²SCAN single point with band energies, 5 runs (12 atoms, 120 k-points): from 19 s (bands at 69 k-points) to 36 s (bands at 320 k-points) on 16 vCPUs (AMD EPYC), summing to 2.3 min.", "BoltzTraP2, band interpolation and Boltzmann transport, 3 runs (12 atoms, 7 bands): from 3 s (151 irreducible k-points) to 5 s (69 irreducible k-points) on 4 vCPUs (AMD EPYC), summing to 12 s.", "Together these used 37 vCPU-minutes."]}}